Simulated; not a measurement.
{"formula": "C12H11NO3", "space_group": "P-1", "property": "effective masses", "method": {"name": "r²SCAN+rVV10 without spin–orbit coupling or phonons, as the bare bands' conductivity masses, averaged over each edge's carriers at 300 K", "program": "The DFT code and BoltzTraP2 26.3.1"}, "notes": ["A carrier's mass is the harmonic mean over directions.", "The distance to the next band is the least at one k-point, among the states within 0.1 eV of the edge.", "Values are capped at 50 mₑ. A heavier mass is only rough, and the interpolation's noise can make it far too light.", "Coordinates of k are in the reciprocal axes of the conventional cell.", "The remaining notes are on the crystal's structure and ground state.", "In a crystal of molecules, the gap in r²SCAN+rVV10 was typically 35 to 45% narrower than by G₀W₀ in our tests."], "caution": "Some of these results are doubtful; see the notes after them.", "structure": {"cell": {"a": 3.877, "b": 10.827, "c": 11.909, "alpha": 105.19, "beta": 87.94, "gamma": 95.24}, "sites": [["C", "2i", -0.0087, 0.2677, 0.4867], ["C", "2i", 0.0587, 0.9437, 0.6474], ["C", "2i", 0.1292, 0.862, 0.5395], ["C", "2i", 0.134, 0.1081, 0.273], ["C", "2i", 0.1886, 0.3451, 0.0471], ["C", "2i", 0.1865, 0.3191, 0.4066], ["C", "2i", 0.2562, 0.2374, 0.299], ["C", "2i", 0.2541, 0.0443, 0.155], ["C", "2i", 0.3616, 0.3667, 0.1461], ["C", "2i", 0.4671, 0.2613, 0.1962], ["C", "2i", 0.4905, 0.4973, 0.2132], ["C", "2i", 0.5418, 0.7182, 0.2277], ["H", "2i", 0.0623, 0.6694, 0.4287], ["H", "2i", 0.1058, 0.2486, -0.0027], ["H", "2i", 0.1494, 0.0447, 0.6694], ["H", "2i", 0.1302, 0.4243, 0.0134], ["H", "2i", 0.2804, 0.8994, 0.4754], ["H", "2i", 0.2815, 0.4196, 0.4286], ["H", "2i", 0.1777, 0.2764, 0.7847], ["H", "2i", 0.2641, 0.7121, 0.7759], ["H", "2i", 0.4283, 0.7835, 0.1868], ["H", "2i", 0.4822, 0.7396, 0.3206], ["H", "2i", 0.436, 0.884, 0.9652], ["O", "2i", 0.2043, 0.9291, 0.1031], ["O", "2i", 0.3269, 0.483, 0.702], ["O", "2i", 0.3943, 0.5914, 0.1701], ["N", "2i", 0.4367, 0.1359, 0.114]], "relaxed_in": "r²SCAN+rVV10", "starting_structure": "a measured one from the Crystallography Open Database"}, "values": {"electron_mass_mₑ": 5.4, "electron_masses_by_direction_mₑ": {"along a": 1.9, "at 20° from [01−1]": "over 50", "at 14° from [011]": "over 50"}, "electron_density_of_states_mass_mₑ": 6.3, "effective_density_of_conduction_states_at_300_K_per_cm3": 4e+20, "conduction_bottom_at": "zone-boundary point k = (0, 0.5, 0)", "distance_to_the_next_conduction_band_eV": 0.09, "hole_mass_mₑ": 5.5, "hole_masses_by_direction_mₑ": {"at 35° from [101]": 2.7, "at 19° from [10−1]": 5.9, "normal to the ac plane": "over 50"}, "hole_density_of_states_mass_mₑ": 5.7, "effective_density_of_valence_states_at_300_K_per_cm3": 3.4e+20, "valence_top_at": "zone-boundary point k = (0.5, 0, 0.5)", "distance_to_the_next_valence_band_eV": 0.03}, "ground_state": {"method": "r²SCAN+rVV10", "program": "dft", "energy_above_hull_meV_per_atom": 204, "magnetic_order": "none"}, "notes_on_the_results": {"notes": ["Electrons, whose edge lies at the zone-boundary point k = (0, 0.5, 0): 1.86 mₑ along a, 95 at 20° from [01−1] and 230 at 14° from [011], with a harmonic mean of 5.42. Their density-of-states mass, with all bands and valleys, is 6.33 mₑ. At the edge's own wavevector, the next band lies 0.13 eV higher. Among the states within 0.1 eV of the edge, that vertical distance falls to about 0.09 eV.", "Holes, whose edge lies at the zone-boundary point k = (0.5, 0, 0.5): 2.71 mₑ at 35° from [101], 5.88 at 19° from [10−1] and 88 normal to the ac plane, with a harmonic mean of 5.45. Their density-of-states mass, with all bands and valleys, is 5.66 mₑ. At the edge's own wavevector, the next band lies 0.22 eV lower. Among the states within 0.1 eV of the edge, that vertical distance falls to about 0.03 eV.", "HSE06 puts the valence top at zone-boundary point k = (0.5, −0.5, 0.5), so the holes' masses may differ from these.", "The remaining notes are on the crystal's structure and ground state.", "Its volume ends 9% smaller and its cell's a ends 7% shorter than in the measured structure from which it began. The calculation leaves out thermal and zero-point expansion."], "on_the_method": {"known_error": "We have no test on crystals of molecules or on bands as narrow as its electrons' and holes', whose masses depend strongly on the functional, and whose real carriers often hop as small polarons."}}, "run_times": {"this_property": ["r²SCAN+rVV10 single point with band energies, 6 runs (54 atoms, 20 k-points): from 8 s (bands at 1 k-point) to 36 s (bands at 320 k-points) on 16 vCPUs (AMD EPYC), summing to 2.2 min.", "BoltzTraP2, band interpolation and Boltzmann transport (54 atoms, 7 bands, 404 irreducible k-points): 6 s on 4 vCPUs (AMD EPYC).", "Together these used 36 vCPU-minutes."]}}